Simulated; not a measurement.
{"formula": "NaSrAs", "space_group": "P-62m", "property": "phonon spectrum", "method": {"name": "harmonic phonons by finite displacements in r²SCAN+rVV10", "program": "The DFT code for the forces and phonopy 4.13 for the interpolation, with our own scripts for the force constants and sums", "known_error": "In our tests of r²SCAN on insulators without moments, the highest optical frequency at Γ, without any longitudinal shift, was typically 1.3% from the measured one (91 crystals) and the entropy at 298 K 1.2% (62), with nine in ten within about 6 and 4%, but one soft polar mode was 30% too low."}, "notes": ["The force constants are from frozen waves at 6 distinct wavevectors, on a superlattice that is at least 15 Å across.", "The LO–TO splitting is from Born charges and ε∞ found by perturbation theory with r²SCAN.", "The optical frequencies at Γ are without the shift of the longitudinal modes.", "The sums over the modes are given whether or not the crystal survives to each temperature, and leave out anharmonicity and thermal expansion.", "An instability between the calculated wavevectors could be missed, as could a weak one to a uniform strain.", "The Debye temperature is that of a Debye spectrum with the same mean frequency, and can lie far from the usual one, which rests on the sound waves.", "The dispersion's lines are in the reciprocal axes of the conventional cell, and run from Γ up to the wave that doubles the primitive cell. A point with * is interpolated, which is least sure for the lowest branches, and can make a real mode imaginary. At ζ = 0 the longitudinal modes have their shift for that direction.", "The remaining notes are on the crystal's structure and ground state.", "The gap in r²SCAN+rVV10 is typically 20 to 30% too narrow, by our tests."], "structure": {"cell": {"a": 7.79, "c": 4.57}, "sites": [["Na", "3f", 0.2416, 0, 0], ["Sr", "3g", 0.5842, 0, 0.5], ["As", "1b", 0, 0, 0.5], ["As", "2c", "1/3", "2/3", 0]], "relaxed_in": "r²SCAN+rVV10", "starting_structure": "a measured one from the Crystallography Open Database"}, "values": {"has_imaginary_modes": false, "highest_frequency_cm-1": 225, "optical_frequencies_at_gamma_cm-1": [90, 92, 92, 103, 103, 108, 108, 117, 117, 122, 128, 129, 129, 139, 139, 177, 177, 179, 180, 180, 188, 188, 209, 220], "highest_longitudinal_frequency_at_gamma_cm-1": 221, "frequencies_at_zone_boundary_cm-1": {"M": [54, 64, 65, 67, 82, 88, 96, 96, 103, 106, 112, 118, 120, 121, 129, 131, 146, 151, 167, 177, 181, 184, 192, 201, 205, 207, 225], "L": [66, 82, 86, 89, 94, 94, 96, 99, 102, 104, 110, 118, 122, 124, 130, 139, 145, 147, 162, 171, 180, 188, 194, 194, 197, 215, 221], "A": [81, 81, 88, 88, 92, 92, 93, 106, 106, 113, 113, 116, 125, 125, 132, 138, 141, 144, 155, 167, 167, 196, 196, 197, 197, 205, 225]}, "dispersion_cm-1": {"(ζ, 0, 0)": {"ζ = 0": [0, 0, 0, 90, 92, 92, 103, 106, 108, 108, 117, 122, 126, 128, 129, 136, 139, 150, 177, 179, 180, 180, 188, 189, 207, 209, 220], "ζ = 1/4*": [32, 35, 51, 81, 84, 90, 96, 106, 107, 112, 114, 116, 122, 125, 129, 132, 143, 149, 174, 178, 181, 182, 190, 195, 205, 208, 222], "ζ = 1/2": [54, 64, 65, 67, 82, 88, 96, 96, 103, 106, 112, 118, 120, 121, 129, 131, 146, 151, 167, 177, 181, 184, 192, 201, 205, 207, 225]}, "(ζ, ζ, 0)": {"ζ = 0": [0, 0, 0, 90, 92, 92, 103, 106, 108, 108, 117, 122, 126, 128, 129, 136, 139, 150, 177, 179, 180, 180, 188, 189, 207, 209, 220], "ζ = 1/3*": [61, 61, 69, 70, 70, 76, 106, 106, 109, 110, 112, 114, 114, 118, 118, 144, 144, 148, 166, 182, 182, 183, 183, 206, 206, 207, 225], "ζ = 1/2": [54, 64, 65, 67, 82, 88, 96, 96, 103, 106, 112, 118, 120, 121, 129, 131, 146, 151, 167, 177, 181, 184, 192, 201, 205, 207, 225]}, "(0, 0, ζ)": {"ζ = 0": [0, 0, 0, 90, 92, 92, 103, 103, 108, 110, 117, 117, 122, 129, 129, 139, 139, 174, 177, 177, 179, 180, 180, 189, 189, 220, 221], "ζ = 1/4": [51, 51, 81, 89, 89, 92, 103, 103, 106, 106, 116, 124, 124, 127, 129, 132, 132, 166, 167, 172, 172, 189, 189, 193, 193, 211, 224], "ζ = 1/2": [81, 81, 88, 88, 92, 92, 93, 106, 106, 113, 113, 116, 125, 125, 132, 138, 141, 144, 155, 167, 167, 196, 196, 197, 197, 205, 225]}}, "density_of_states": {"bin_width_cm-1": 20, "percent_of_modes": [0, 1, 3, 7, 15, 20, 15, 6, 8, 15, 6, 3]}, "mean_frequency_cm-1": 134, "mean_frequency_by_element_cm-1": {"Na": 177, "Sr": 104, "As": 122}, "debye_temperature_of_the_mean_frequency_K": 258, "widest_gap_cm-1": 0, "zero_point_energy_meV_per_atom": 25.0, "vibrational_free_energy_meV_per_atom": {"50 K": 24, "100 K": 20, "200 K": -3, "298 K": -37, "600 K": -185, "1000 K": -442}, "vibrational_entropy_J_per_K_mol_atoms": {"50 K": 4.3, "100 K": 14.0, "200 K": 28.5, "298 K": 37.9, "600 K": 55.0, "1000 K": 67.7}, "isochoric_heat_capacity_J_per_K_mol_atoms": {"50 K": 9.3, "100 K": 18.2, "200 K": 22.9, "298 K": 24.0, "600 K": 24.7, "1000 K": 24.9}, "isochoric_specific_heat_at_298_K_J_per_g_K": 0.388, "mean_on_site_force_constant_N_per_m": {"Na": 44, "Sr": 62, "As": 71}, "rms_displacement_along_one_axis_at_298_K_Å": {"Na": 0.121, "Sr": 0.105, "As": 0.097}, "rms_displacement_along_one_axis_at_0_K_Å": {"Na": 0.067, "Sr": 0.045, "As": 0.045}, "rms_displacement_by_axis_at_298_K_Å": {"Na": {"c": 0.118, "perpendicular to c": 0.123}, "Sr": {"c": 0.105, "perpendicular to c": 0.104}, "As": {"c": 0.093, "perpendicular to c": 0.1}}}, "ground_state": {"method": "r²SCAN+rVV10", "program": "dft", "energy_above_hull_meV_per_atom": 0, "magnetic_order": "none"}, "notes_on_the_results": {"notes": ["The zone's boundary is listed only where a wave doubles the cell. The softest mode there has 64% of its kinetic energy on Sr and 30% on As, and moves the atoms mostly perpendicular to c. Sr moves furthest.", "The spectrum has no gap wider than 6 cm⁻¹."]}, "run_times": {"this_property": ["r²SCAN+rVV10 single point (9 atoms, 128 k-points): 18 s on 4 vCPUs (AMD EPYC).", "r²SCAN+rVV10 single point, 8 runs (9 atoms, 128 k-points): 9 to 22 s each on 16 vCPUs (AMD EPYC), summing to 1.7 min.", "r²SCAN+rVV10 single point, 31 runs: from 10 s (18 atoms, 4×4×4 k-mesh) to 3.2 min (36 atoms, 32 k-points) on 16 vCPUs, summing to 19 min.", "r²SCAN DFPT permittivity and Born charges with their ground state (9 atoms, 112 k-points, 360-point k-mesh for the density and further k-points of its own for the field's response): 48 s on 16 vCPUs (AMD EPYC).", "phonopy, phonon spectrum and thermal properties from given force constants (9 atoms): 2 s on 4 vCPUs (AMD EPYC).", "phonopy, phonon density of states from given force constants (9 atoms): 1 s on 4 vCPUs (AMD EPYC).", "phonopy, phonon dispersion from given force constants (9 atoms): 1 s on 4 vCPUs (AMD EPYC).", "Together these used 5.9 vCPU-hours."]}}